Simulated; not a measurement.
{"formula": "Ba2TbNbO6", "space_group": "I4/m", "property": "shifts of the vibrations at Γ with pressure", "method": {"name": "harmonic modes at Γ, from force constants by perturbation theory in r²SCAN, in cells with 2% less and more volume, with the shape and atoms relaxed", "program": "Our DFT code, with our own scripts for the modes and their slopes", "known_error": "In our tests on 14 insulators without moments, half of 62 measured slopes, all under 10 cm⁻¹ per GPa, were met within 0.4, and nine in ten within 1.1."}, "notes": ["A Grüneisen parameter is −d ln ν/d ln V, and a slope is that times the frequency over the bulk modulus, both at zero pressure and 0 K.", "Under 50 cm⁻¹ neither a Grüneisen parameter nor a slope counts as a value, since a small error in the forces can change them much.", "In our tests, two codes' Grüneisen parameters differed by up to 0.15 for lines above 170 cm⁻¹, and mostly by up to 0.4 for those from 90 to 150, and none under 90 was compared. For a line near 90 cm⁻¹ that pressure softens fast, they were −5.9 and −4.4.", "Polar modes are taken at their transverse frequencies.", "Our tests of these vibrations against measurement had no crystal with a partly filled 4f shell in the core.", "The remaining notes are on the crystal's structure and ground state.", "Tb is calculated as trivalent, with its 4f electrons held in the core, so their moment and levels are left out. Its PAW file is pslibrary's, regenerated with an added f projector that was set by agreement with VASP.", "Tb's filled 4f level can really lie above the anions' bands, and narrow the gap greatly.", "The gap in r²SCAN is usually too narrow, unless a real 4f level lies inside it."], "structure": {"cell": {"a": 5.975, "c": 8.518}, "sites": [["Ba", "4d", 0, 0.5, 0.25], ["Tb", "2a", 0, 0, 0], ["Nb", "2b", 0, 0, 0.5], ["O", "4e", 0, 0, 0.2651], ["O", "8h", 0.2343, 0.2967, 0]], "relaxed_in": "r²SCAN", "starting_structure": "a measured one from the Crystallography Open Database"}, "values": {"highest_mode_slope_cm-1_per_GPa": 6.3, "highest_mode_gruneisen_parameter": 1.14, "least_gruneisen_parameter_of_modes_from_50_cm-1": 0.4, "modes": [{"frequency_cm-1": 25, "symmetry": "Eg", "allowed_in": "Raman", "gruneisen_parameter": null, "slope_cm-1_per_GPa": null, "kinetic_energy_and_motion": "O 96%; turns NbO₆ groups"}, {"frequency_cm-1": 101, "symmetry": "Eg", "allowed_in": "Raman", "gruneisen_parameter": 3.4, "slope_cm-1_per_GPa": 2.4, "kinetic_energy_and_motion": "Ba 96%"}, {"frequency_cm-1": 101, "symmetry": "Eu", "allowed_in": "infrared", "gruneisen_parameter": 5.0, "slope_cm-1_per_GPa": 3.6, "kinetic_energy_and_motion": "Ba 51%, O 31%"}, {"frequency_cm-1": 105, "symmetry": "Bg", "allowed_in": "Raman", "gruneisen_parameter": 3.6, "slope_cm-1_per_GPa": 2.6, "kinetic_energy_and_motion": "Ba 99%"}, {"frequency_cm-1": 114, "symmetry": "Au", "allowed_in": "infrared", "gruneisen_parameter": 5.3, "slope_cm-1_per_GPa": 4.2, "kinetic_energy_and_motion": "Ba 54%, O 24%"}, {"frequency_cm-1": 135, "symmetry": "Ag", "allowed_in": "Raman", "gruneisen_parameter": 5.6, "slope_cm-1_per_GPa": 5.3, "kinetic_energy_and_motion": "O 100%; turns NbO₆ groups"}, {"frequency_cm-1": 161, "symmetry": "Eu", "allowed_in": "infrared", "gruneisen_parameter": 1.2, "slope_cm-1_per_GPa": 1.4, "kinetic_energy_and_motion": "Tb 51%, O 45%"}, {"frequency_cm-1": 168, "symmetry": "Au", "allowed_in": "infrared", "gruneisen_parameter": 2.1, "slope_cm-1_per_GPa": 2.4, "kinetic_energy_and_motion": "Tb 50%, O 48%"}, {"frequency_cm-1": 198, "symmetry": "Eu", "allowed_in": "infrared", "gruneisen_parameter": 1.02, "slope_cm-1_per_GPa": 1.4, "kinetic_energy_and_motion": "O 95%; bends NbO₆ groups"}, {"frequency_cm-1": 210, "symmetry": "Bu", "allowed_in": "neither Raman nor infrared", "gruneisen_parameter": 1.33, "slope_cm-1_per_GPa": 1.9, "kinetic_energy_and_motion": "O 100%; bends NbO₆ groups"}, {"frequency_cm-1": 292, "symmetry": "Au", "allowed_in": "infrared", "gruneisen_parameter": 0.67, "slope_cm-1_per_GPa": 1.4, "kinetic_energy_and_motion": "Nb 75%"}, {"frequency_cm-1": 293, "symmetry": "Eu", "allowed_in": "infrared", "gruneisen_parameter": 0.8, "slope_cm-1_per_GPa": 1.6, "kinetic_energy_and_motion": "Nb 73%, O 16%"}, {"frequency_cm-1": 374, "symmetry": "Eg", "allowed_in": "Raman", "gruneisen_parameter": 0.4, "slope_cm-1_per_GPa": 1.0, "kinetic_energy_and_motion": "O 99%; bends NbO₆ groups"}, {"frequency_cm-1": 380, "symmetry": "Bg", "allowed_in": "Raman", "gruneisen_parameter": 0.59, "slope_cm-1_per_GPa": 1.6, "kinetic_energy_and_motion": "O 99%; bends NbO₆ groups"}, {"frequency_cm-1": 498, "symmetry": "Eu", "allowed_in": "infrared", "gruneisen_parameter": 1.87, "slope_cm-1_per_GPa": 6.5, "kinetic_energy_and_motion": "O 98%; stretches Nb–O antisymmetrically"}, {"frequency_cm-1": 503, "symmetry": "Au", "allowed_in": "infrared", "gruneisen_parameter": 1.91, "slope_cm-1_per_GPa": 6.7, "kinetic_energy_and_motion": "O 98%; stretches Nb–O antisymmetrically"}, {"frequency_cm-1": 543, "symmetry": "Ag", "allowed_in": "Raman", "gruneisen_parameter": 2.11, "slope_cm-1_per_GPa": 8.0, "kinetic_energy_and_motion": "O 100%; stretches Nb–O antisymmetrically"}, {"frequency_cm-1": 545, "symmetry": "Bg", "allowed_in": "Raman", "gruneisen_parameter": 2.15, "slope_cm-1_per_GPa": 8.2, "kinetic_energy_and_motion": "O 100%; stretches Nb–O antisymmetrically"}, {"frequency_cm-1": 797, "symmetry": "Ag", "allowed_in": "Raman", "gruneisen_parameter": 1.14, "slope_cm-1_per_GPa": 6.3, "kinetic_energy_and_motion": "O 100%; stretches Nb–O symmetrically"}], "bulk_modulus_GPa": 144, "percent_change_of_axes_for_1_percent_of_volume": {"a": 0.36, "c": 0.27}}, "ground_state": {"method": "r²SCAN", "program": "our DFT code", "energy_above_hull_meV_per_atom": 0, "magnetic_order_without_4f_moments": "none"}, "notes_on_the_results": {"notes": ["A separate calculation of its harmonic spectrum, by frozen waves, found no imaginary mode at its own wavevectors."]}, "run_times": {"this_property": ["Our DFT code, r²SCAN relaxation in a fixed cell, 5 runs (10 atoms, 245 k-points): from 7 s (1 step) to 17 s (4 steps) on 16 vCPUs (AMD EPYC), summing to 53 s.", "Our DFT code, r²SCAN DFPT Γ-point phonons with their ground state, 3 runs (10 atoms, 4×4×4 k-mesh): 40 s to 2.0 min each on 16 vCPUs, summing to 3.4 min.", "Together these used 68 vCPU-minutes."]}}